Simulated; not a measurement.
{"formula": "LaY3Te6", "space_group": "P2_1/m", "property": "Bader charges", "method": {"name": "r²SCAN+rVV10, with Bader's analysis of the density", "program": "our DFT code", "known_error": "In our tests on over 100 crystals, our DFT code's and VASP's mean charges of an element differed by 0.01 e in the median, and by about 0.3 e at most, in perchlorates, where our DFT code's match a calculation with all the electrons."}, "notes": ["Sites are numbered by element in the order of the structure's list, and are given only where an element's atoms differ by 0.05 e or more.", "A Bader charge is not an oxidation state: in a salt it's usually smaller, and in an alloy it also counts how the atoms share the space.", "Our own script averages the atoms' charges, and gives any maximum of the density on a bond between two like atoms of a non-metal or metalloid to those atoms.", "The values leave out spin–orbit coupling.", "The remaining notes are on the crystal's structure and ground state.", "Without spin–orbit coupling, a narrow gap in r²SCAN+rVV10 of a compound of Sb, Te, Hg or Tl can be too wide as well as too narrow.", "With spin–orbit coupling a gap in r²SCAN+rVV10 is usually too narrow, so it needn't be nearer the real one than the gap without."], "caution": "The crystal's structure or ground state is in some doubt; see the notes after the results.", "structure": {"cell": {"a": 12.495, "b": 4.403, "c": 12.825, "beta": 109.35}, "sites": [["La", "2e", 0.0486, 0.25, 0.1974], ["Y", "2e", 0.1563, 0.25, 0.5839], ["Y", "2e", 0.4388, 0.25, 0.3354], ["Y", "2e", 0.6811, 0.25, 0.0004], ["Te", "2e", 0.1184, 0.25, 0.9669], ["Te", "2e", 0.39, 0.25, 0.5579], ["Te", "2e", 0.4839, 0.25, 0.1171], ["Te", "2e", 0.7375, 0.25, 0.7741], ["Te", "2e", 0.8031, 0.25, 0.2496], ["Te", "2e", 0.9151, 0.25, 0.5945]], "relaxed_in": "r²SCAN+rVV10", "starting_structure": "a calculated one from the Alexandria database"}, "values": {"mean_charges_e": {"La": 1.73, "Y": 1.86, "Te": -1.22}, "charges_of_unlike_sites_e": {"Te1": -1.17, "Te2": -1.26, "Te3": -1.21, "Te4": -1.23, "Te5": -1.18, "Te6": -1.25}, "mean_basin_volumes_Å3": {"La": 23.3, "Y": 16.6, "Te": 43.3}}, "ground_state": {"method": "r²SCAN+rVV10", "program": "our DFT code", "energy_above_hull_meV_per_atom": 9, "magnetic_order": "none"}, "notes_on_the_results": {"notes": ["The remaining notes are on the crystal's structure and ground state.", "The ground state's band edges weren't searched for again with spin–orbit coupling, so its gap with that may be too wide."]}, "run_times": {"this_property": ["Our DFT code, r²SCAN+rVV10 single point with Bader charges (20 atoms, 60 k-points): 30 s on 16 vCPUs (AMD EPYC)."]}}